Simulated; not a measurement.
{"formula": "LiPd7", "space_group": "Fm-3m", "property": "magnetic ground state among collinear orders", "method": {"name": "r²SCAN", "program": "dft", "known_error": "On metals with no moment on V to Ni or in an f shell in our tests, it told rightly whether a magnet has a net moment or is an antiferromagnet in 4 of 7, gave moments to 7 of 18 that have no magnetic order, and made weak magnets' moments several times too large. Its competing phases and elements may have used one too. Put on one zero, their energies agreed within 0.13 meV per atom in nine of ten, but about one magnetic run in fifty ended in another state."}, "notes": ["The moments are spins alone, and a site's is that within a sphere whose radius is about 0.4 of its atom's shortest bond.", "A label such as Pd1 counts that element's sites, in the structure's order."], "caution": "Some of these results are doubtful; see the notes after them.", "structure": {"cell": {"a": 7.756}, "sites": [["Li", "4a", 0, 0, 0], ["Pd", "4b", 0.5, 0.5, 0.5], ["Pd", "24d", 0, 0.25, 0.25]], "relaxed_in": "r²SCAN", "starting_structure": "a calculated one from the Materials Project"}, "values": {"magnetic_order": "ferromagnetic", "kind_of_order_is_decided_in_this_method": false, "net_moment_μB_per_formula_unit": 1.58, "magnetisation_T": 0.16, "site_moments_μB": {"Pd1": 0.2, "Pd2": 0.25}, "spin_polarisation_at_fermi_level_percent": -21, "list_of_orders": [{"order": "parallel spins", "energy_meV_per_magnetic_atom": 0}, {"order": "no moments", "energy_meV_per_magnetic_atom": 5.9}]}, "ground_state": {"method": "r²SCAN", "program": "dft", "energy_above_hull_meV_per_atom": 0}, "notes_on_the_results": {"notes": ["By their coarse meshes of k-points, the list's energies can be several meV off.", "The polarisation is averaged over about 0.1 eV, and is negative since it favours the minority spin.", "The magnetic order is undecided, since the lowest states are too close to rank with confidence. One of them has no moments, and the values are for another. DFT often gives a metal weak moments that the real one lacks, so this one's may not be real.", "This is the lowest state found from seven collinear starts. The list's distances and energies, per Pd, are from rougher runs with fewer k-points, on the structure relaxed from parallel spins. With the full k-points, and relaxed only where that promised a gain, the best other state lies 2.4 meV per Pd higher."]}}